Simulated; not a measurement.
{"formula": "Ca2FePtO6", "space_group": "P2_1/c", "property": "Bader charges", "method": {"name": "r²SCAN+U (U = 2.5 eV on Fe), with Bader's analysis of the density", "program": "our DFT code", "known_error": "In our tests on over 100 crystals, our DFT code's and VASP's mean charges of an element differed by 0.01 e in the median, and by about 0.3 e at most, in perchlorates, where our DFT code's match a calculation with all the electrons."}, "notes": ["A Bader charge is not an oxidation state: in a salt it's usually smaller, and in an alloy it also counts how the atoms share the space.", "Our own script averages the atoms' charges, and gives any maximum of the density on a bond between two like atoms of a non-metal or metalloid to those atoms.", "Electrons between the atoms, as in an electride, count as an atom's unless the density has a maximum there.", "The values leave out spin–orbit coupling.", "The remaining notes are on the crystal's structure and ground state.", "r²SCAN+U can choose the wrong magnetic order, or give one to a crystal that really has none."], "caution": "The crystal's structure or ground state is in some doubt; see the notes after the results.", "values": {"mean_charges_e": {"Ca": 1.61, "Fe": 1.93, "Pt": 1.75, "O": -1.15}, "mean_basin_volumes_Å3": {"Ca": 11.2, "Fe": 7.3, "Pt": 11.7, "O": 12.1}}, "structure": {"cell": {"a": 5.378, "b": 5.535, "c": 9.346, "beta": 125.05}, "sites": [["Ca", "4e", 0.2639, 0.0564, 0.75], ["Fe", "2a", 0, 0, 0], ["Pt", "2d", 0.5, 0, 0.5], ["O", "4e", 0.1577, 0.0266, 0.2503], ["O", "4e", 0.2487, 0.703, 0.0483], ["O", "4e", 0.3499, 0.2038, 0.0476]], "relaxed_in": "r²SCAN+U (U = 2.5 eV on Fe)", "starting_structure": "a calculated one from the Alexandria database"}, "ground_state": {"method": "r²SCAN+U", "program": "our DFT code", "energy_above_hull_meV_per_atom": 21, "magnetic_order": "antiferromagnetic"}, "notes_on_the_results": {"notes": ["The remaining notes are on the crystal's structure and ground state.", "The crystal comes out as a metal with its U, which suits insulators: a U favours moments, and an order of charges or orbitals that would open a gap can be missed."]}, "run_times": {"this_property": ["Our DFT code, r²SCAN+U single point with Bader charges (40 atoms, 224 k-points, spin-polarised): 6.6 min on 16 vCPUs (AMD EPYC)."]}}